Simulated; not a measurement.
{"material": "amorphous Fe₇₁B₂₃Ge₆", "nominal_atomic_percent": {"B": 23.0, "Fe": 71.0, "Ge": 6.0}, "how_its_cells_were_made": "The learned potential PET-OMat-S 1.0 cooled 4 melts of about 100 atoms (starting temperature 2400 K) at 65 to 66 K/ps, with its pressure corrected to DFT's, to 45% of their starting temperature, and then to 300 K in a few ps. VASP, in r²SCAN at one k-point, with collinear spin from a ferromagnetic start, then relaxed each glass's atoms and volume at 0 K. So fast a quench leaves more disorder than a real glass has, and the composition may really crystallise or unmix.", "cell": "Number 3 of 4. One cell's values scatter about the glass's.", "atoms_in_the_cell": {"B": 22, "Fe": 69, "Ge": 6}, "structure": {"method": "A learned potential's quench, relaxed in r²SCAN by VASP.", "cubic_cell_side_angstrom": 10.087, "positions_angstrom": {"B": [[0.93, 7.52, 2.44], [2.57, 9.99, 3.87], [1.52, 3.07, 10.0], [1.76, 7.99, 6.08], [5.63, 6.07, 9.14], [1.33, 6.75, 7.3], [1.83, 8.01, 0.04], [4.03, 0.4, 6.47], [5.79, 4.32, 1.57], [8.84, 8.64, 4.72], [4.37, 1.21, 0.58], [5.2, 3.06, 4.94], [5.49, 1.89, 3.54], [9.58, 5.31, 4.78], [5.32, 6.65, 7.45], [2.74, 4.09, 9.17], [6.71, 7.45, 6.83], [2.11, 2.76, 6.05], [8.32, 7.41, 7.57], [6.95, 5.85, 3.91], [7.68, 10.0, 4.34], [0.37, 0.67, 1.38]], "Fe": [[1.79, 9.34, 2.09], [7.13, 1.87, 9.34], [5.67, 4.98, 5.65], [1.07, 5.43, 3.12], [6.53, 0.09, 2.64], [4.06, 2.51, 6.75], [0.95, 8.67, 4.28], [9.48, 0.69, 5.22], [7.07, 5.53, 7.57], [0.17, 2.75, 6.96], [1.99, 4.55, 7.1], [2.35, 1.63, 0.97], [3.4, 4.31, 5.11], [8.35, 0.81, 1.02], [0.96, 1.17, 3.42], [5.1, 5.9, 2.88], [7.57, 9.22, 6.33], [6.29, 3.16, 7.29], [9.92, 1.88, 9.51], [4.12, 7.48, 9.12], [6.99, 7.99, 3.52], [0.25, 0.16, 7.57], [0.43, 3.41, 4.73], [5.42, 7.67, 1.12], [4.34, 5.28, 0.45], [4.09, 0.63, 2.51], [8.1, 6.69, 5.44], [5.87, 9.96, 10.03], [0.37, 6.22, 0.91], [0.3, 2.98, 1.76], [1.2, 6.11, 5.37], [1.9, 0.71, 5.96], [6.84, 1.71, 5.21], [8.42, 9.56, 8.9], [0.13, 7.61, 8.82], [3.7, 0.54, 8.64], [2.84, 6.92, 1.56], [4.97, 8.72, 7.19], [8.22, 3.76, 5.58], [3.56, 9.24, 0.56], [8.39, 2.03, 3.3], [6.42, 4.3, 9.7], [4.53, 2.75, 9.33], [3.35, 8.88, 5.36], [9.6, 5.48, 6.98], [3.64, 1.62, 4.62], [1.3, 10.01, 9.7], [5.41, 7.27, 5.13], [2.25, 4.47, 1.14], [6.7, 7.82, 8.89], [9.9, 8.18, 6.48], [2.22, 6.14, 9.11], [9.21, 9.62, 2.89], [6.17, 2.11, 1.46], [4.37, 4.83, 7.98], [5.51, 9.91, 4.85], [4.24, 3.12, 2.12], [3.39, 6.68, 6.66], [5.89, 0.74, 7.51], [9.19, 6.96, 3.26], [7.19, 5.89, 1.67], [8.77, 4.54, 3.06], [2.3, 8.65, 7.99], [2.03, 2.17, 8.23], [8.45, 3.68, 8.33], [6.46, 3.84, 3.47], [9.93, 8.62, 0.89], [4.29, 8.46, 3.07], [0.51, 4.49, 9.09]], "Ge": [[7.63, 8.48, 1.13], [3.14, 6.58, 4.1], [8.52, 5.88, 9.52], [8.24, 3.38, 0.93], [2.22, 3.21, 3.21], [8.24, 1.46, 7.25]]}}, "density": {"method": "The volume that VASP's r²SCAN gave after the learned potential's quench.", "known_error": "Against 31 measured amorphous metals it was 3% high on average, and its root-mean-square error in a change was 9%.", "g_per_cm3": 7.32}}